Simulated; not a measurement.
{"formula": "YCrF5", "space_group": "P2_1/c", "property": "magnetic ordering temperature, exchange couplings and magnons", "method": {"name": "r²SCAN+U (U = 1 eV on Cr) fit to collinear orders' energies, with a classical Monte Carlo", "program": "The DFT code and UppASD 6.0.2", "known_error": "On oxides and fluorides with a U it was mostly too low, and came within a quarter of the measured ordering temperature for 7 of 9 in our first test but only 1 of 11 in a second, where it gave 0.1 to 2 times the measured one, and it was far too high for a ferromagnetic iodide."}, "notes": ["These values belong to the calculated collinear order, which may well not be the real one, and another order would have others.", "The couplings are from the energies of collinear orders, with the relaxed crystal held. 14 runs were made, in cells of up to 56 atoms. The k-meshes have 12 to 20 points.", "The Curie–Weiss temperature is much rougher than an ordering temperature, and can have the wrong sign where couplings compete.", "A coupling's neighbours are the number of such pairs that an atom of its first site has, on average.", "With the same couplings, quantum spins S would have mean-field and Curie–Weiss temperatures (S + 1)/S times as large as these classical ones.", "With a U the couplings and magnons may still be too strong. Classical spins order too low, which can hide that in the temperature.", "The remaining notes are on the crystal's structure and ground state.", "In our tests on five chlorides and bromides, the gap in r²SCAN with a U was up to 1.5 eV too narrow. We have tested no fluoride, whose gap may be several eV too narrow.", "r²SCAN+U can choose the wrong magnetic order, or give one to a crystal that really has none."], "caution": "Some of these results are doubtful; see the notes after them.", "structure": {"cell": {"a": 5.675, "b": 10.336, "c": 8.46, "beta": 105.04}, "sites": [["Y", "4e", 0.0722, 0.2406, 0.3591], ["Cr", "4e", 0.4948, 0.5043, 0.7056], ["F", "4e", 0.1072, 0.2023, 0.6166], ["F", "4e", 0.2079, 0.6001, 0.2343], ["F", "4e", 0.2072, 0.6159, 0.6515], ["F", "4e", 0.35, 0.0989, 0.3503], ["F", "4e", 0.3565, 0.1096, 0.9416]], "relaxed_in": "r²SCAN+U (U = 1 eV on Cr)", "starting_structure": "a calculated one from the Alexandria database"}, "values": {"curie_temperature_K": 0.64, "mean_field_temperature_K": 9.6, "curie_weiss_temperature_K": 9.6, "model_keeps_the_order": true, "magnon_bandwidth_meV": 2.5, "mean_spins_with_what_they_induce_μB": {"Cr": 4.0}, "chief_couplings": [{"pair": "Cr–Cr", "distance_Å": 3.5, "neighbours": 1, "J_meV": 2.25}, {"pair": "Cr–Cr", "distance_Å": 4.97, "neighbours": 1, "J_meV": 0.18}, {"pair": "Cr–Cr", "distance_Å": 6.61, "neighbours": 2, "J_meV": 0.02}]}, "ground_state": {"method": "r²SCAN+U", "program": "dft", "energy_above_hull_meV_per_atom": 94, "magnetic_order": "ferromagnetic", "kind_of_order_is_decided_in_this_method": false}, "notes_on_the_results": {"notes": ["They are fitted to E = −Σ J e·e over pairs of unit vectors, so a positive J favours parallel spins. There are 7 couplings, out to 6.6 Å, which take in those of longer bonds. Of the couplings, 4 are too small to tell from none, and taken as none. The fit misses the energies by 0.02 meV per spin, where those energies span 2.5 meV per spin.", "All of one atom's couplings add up to: Cr +2.48 meV.", "In the model this order is stable against every small turn, so no spiral, canting or other order lies lower.", "In one direction its order has next to no stiffness, since its layers or chains are hardly coupled or since couplings cancel, and a lone layer or chain of such spins never quite orders. So the Monte Carlo's figure is only an estimate: the temperature at which the order spreads across the finite sample that was simulated, or across one of its layers. Whether and where the real crystal orders would depend on its anisotropy and on quantum fluctuations, which are left out.", "The magnons are from linear spin-wave theory without anisotropy, and some spins twist almost freely, at least in one direction, so no stiffness is given for the long waves.", "The remaining notes are on the crystal's structure and ground state.", "The lowest calculated mixture of competing phases rests on the fitted energy of Cr, with which that metal's compounds are usually off by 0.1 eV for each of its atoms, and seldom by over 0.3. Alloys and other metal-rich compounds of Cr are left out in r²SCAN+U, and one of them might lower the mixture.", "The magnetic order is undecided, since the lowest states are too close to rank with confidence.", "The gap depends on the order: in r²SCAN+U and on the same k-points, another state, with opposed spins and no net moment, has a gap that is 0.15 eV wider."]}, "run_times": {"this_property": ["r²SCAN+U single point, 14 runs (spin-polarised): from 7 s (28 atoms, 20 k-points) to 34 s (56 atoms, 12 k-points) on 16 vCPUs, summing to 4.9 min.", "UppASD, classical Heisenberg Monte Carlo temperature scan with the model's ground state and spin waves (4 spins and 8 couplings per cell, supercells of some thousands of spins): 32 s on 16 vCPUs (AMD EPYC).", "Together these used 87 vCPU-minutes."]}}